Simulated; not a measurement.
{"material": "amorphous Si₅₀Al₄₀Ti₁₀ oxide", "nominal_atomic_percent": {"Al": 14.29, "O": 64.29, "Si": 17.86, "Ti": 3.57}, "how_its_cells_were_made": "The learned potential PET-MAD-S 1.6 cooled 6 melts of about 98 atoms (starting temperature 3800 to 4500 K) at 84 to 99 K/ps, with its pressure corrected to DFT's, to 45% of their starting temperature, and then to 300 K in a few ps. VASP, in r²SCAN+rVV10 without spin, then relaxed each glass's atoms and volume at 0 K. Springs kept the hot anions from pairing. So fast a quench leaves more disorder than a real glass has, and the composition may really crystallise or unmix.", "cell": "Number 6 of 6. One cell's values scatter about the glass's.", "atoms_in_the_cell": {"Al": 14, "O": 63, "Si": 18, "Ti": 3}, "structure": {"method": "A learned potential's quench, last relaxed in r²SCAN+rVV10 by our DFT code.", "cubic_cell_side_angstrom": 10.937, "positions_angstrom": {"Al": [[10.06, 9.48, 2.34], [7.09, 2.7, 10.09], [6.89, 0.1, 0.22], [2.59, 9.79, 8.35], [4.4, 7.36, 1.18], [8.72, 8.42, 10.56], [1.73, 7.88, 2.84], [8.69, 2.93, 7.34], [9.87, 6.89, 2.17], [4.27, 7.64, 7.26], [10.84, 6.83, 9.19], [1.54, 5.34, 3.98], [5.88, 4.1, 8.24], [6.64, 5.14, 3.35]], "O": [[7.35, 6.65, 3.84], [1.32, 9.82, 0.29], [5.43, 1.51, 6.67], [4.97, 8.87, 0.61], [0.51, 6.58, 2.91], [9.81, 8.27, 1.02], [4.45, 2.7, 4.59], [7.83, 1.57, 0.47], [2.93, 6.51, 7.44], [9.33, 8.21, 3.39], [6.51, 10.03, 7.32], [4.86, 7.42, 5.63], [5.96, 0.05, 1.68], [4.72, 10.87, 4.99], [1.11, 1.75, 9.5], [3.78, 0.2, 8.53], [0.91, 9.87, 7.98], [8.07, 4.0, 10.66], [1.87, 4.19, 2.76], [8.76, 2.2, 5.74], [2.99, 8.73, 9.63], [0.2, 6.31, 7.53], [6.85, 5.5, 8.21], [0.45, 5.22, 5.41], [1.74, 3.78, 0.1], [3.42, 10.16, 2.46], [10.28, 2.04, 0.45], [9.23, 10.02, 7.32], [2.62, 7.8, 1.3], [9.25, 4.54, 6.96], [9.85, 5.69, 9.91], [7.14, 2.86, 8.28], [8.86, 5.74, 1.47], [9.43, 0.04, 1.95], [3.55, 2.48, 9.61], [8.92, 2.36, 2.91], [1.93, 1.71, 1.82], [7.65, 6.89, 10.28], [2.72, 4.59, 5.38], [6.2, 4.69, 1.74], [7.42, 3.97, 4.32], [7.67, 9.71, 10.48], [4.93, 5.23, 4.28], [4.4, 5.9, 0.29], [9.35, 6.86, 5.59], [5.86, 1.12, 10.01], [10.11, 0.02, 9.68], [3.58, 9.24, 7.0], [4.91, 7.34, 2.84], [2.69, 6.89, 4.03], [9.64, 2.36, 8.7], [5.6, 3.85, 10.12], [6.78, 1.44, 4.22], [1.12, 7.12, 10.33], [4.8, 4.2, 6.87], [0.86, 9.47, 2.82], [5.38, 7.6, 8.6], [3.7, 0.27, 0.27], [7.87, 7.88, 7.87], [3.98, 3.41, 1.31], [7.78, 8.88, 5.4], [9.99, 8.43, 9.25], [1.84, 4.05, 8.35]], "Si": [[8.35, 7.62, 4.58], [2.03, 3.06, 9.62], [6.83, 6.97, 8.73], [2.37, 3.3, 1.55], [4.23, 1.05, 9.84], [5.05, 4.47, 0.64], [1.98, 8.35, 10.79], [4.29, 4.11, 5.36], [8.04, 2.5, 4.33], [10.34, 9.88, 8.5], [10.46, 1.6, 9.81], [4.37, 6.84, 4.24], [5.39, 1.43, 5.02], [4.62, 10.24, 1.34], [10.11, 5.68, 6.35], [7.86, 9.23, 6.98], [8.59, 5.45, 10.84], [9.13, 1.57, 1.51]], "Ti": [[4.91, 10.68, 6.83], [1.85, 5.26, 7.01], [1.94, 10.85, 1.67]]}}, "density": {"method": "The volume that VASP's r²SCAN+rVV10 gave after the learned potential's quench.", "known_error": "It was 4% from the measured density (root mean square) in 45 oxide glasses and dense films.", "g_per_cm3": 2.58}, "thermal_conductivity": {"method": "Calculated by the harmonic theory of Allen and Feldman, in r²SCAN+rVV10 without spin, by our plane-wave PAW DFT code. That relaxed the cell's atoms again at its volume, to 0.003 eV/Å, and found its force constants by perturbation theory, at 500 eV and Γ. They were interpolated to 4×4×4 wavevectors, with the long-ranged forces of the Born charges. A mode's diffusivity sums its couplings to the others by the heat flux, and we gave that sum's delta function a Gaussian's standard deviation of 1.5 meV, which is four spacings of the lower half of the modes. The modes have Bose–Einstein statistics, and the structure is frozen at every temperature. Anharmonicity, the long free paths of sound waves, any electrons' heat and a film's interfaces are left out.", "known_error": "It usually reads low, and it failed its check on films. For about 55 bulk oxide glasses at room temperature, it gave a median 0.8 of the measured value, and 0.65 to 1.1 for eight in ten. About a quarter of those were measured as diffusivities, which we multiplied by our own heat capacities. For 19 oxide and nitride films the median was 0.8 too, but that range was 0.5 to 1.6, and it predicted the changes between one laboratory's films no better than assuming none. In–Zn and In–Ga–Zn oxides read 0.45 to 0.75, and no oxide of Hf or Zr could be checked. Other temperatures are nearly unchecked, and the cold values can be much lower still, as Si₃N₄'s was at 100 K.", "at_300_k_w_per_m_k": 0.95, "along_x_y_and_z_at_300_k_w_per_m_k": [0.975, 0.958, 0.916], "by_temperature_w_per_m_k": {"100 K": 0.444, "150 K": 0.636, "200 K": 0.773, "250 K": 0.874, "300 K": 0.95, "400 K": 1.05, "500 K": 1.12, "600 K": 1.16}}, "dielectric_response": {"method": "Perturbation theory in r²SCAN+rVV10 by our DFT code, on a shifted 2×2×2 mesh, with the ions' part from the harmonic modes at Γ. One soft mode can dominate that part in a cell.", "known_error": "These weren't themselves checked against measurements. In 356 oxide cells both constants were a median 2% above those of a method in VASP, whose static constant erred by about 25% against measured oxides. That one was 1.6 to 1.8 times too high for five of nine films with much La or Zr, and only 0.4 to 0.6 of the four highest measured constants, those of Nb₂O₅, SrTa₂O₆, LaLuO₃ and a bismuth borate.", "electronic_dielectric_constant": 2.52, "static_dielectric_constant": 5.58, "mean_born_charges_e": {"Al": 2.75, "O": -1.71, "Si": 3.21, "Ti": 3.7}}, "run_times": ["r²SCAN+rVV10 relaxation, perturbation theory with a field and Allen–Feldman sums in our DFT code (98 atoms): 420 s on 16 vCPUs (AMD EPYC)."]}